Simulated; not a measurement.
{"series": "desorption of a radical, as the reaction changes (crystal: GaAs; face: (111)B-2×2; cover of the other sites: none; other atom's group: nothing; at a surface As adatom)", "what_changes": "the reaction", "about": "These values are gathered from the members' own records, and the series may have further members that aren't given here. A pair of members is compared in the methods that have both. The methods disagree on it if two put it in opposite orders, each by more than any stated margin, and it's otherwise too close to tell if one is within that margin. Signs are counted likewise. A percentage is null where the mean size is within the margin. Agreement between methods doesn't show that they're right.", "quantities": [{"quantity": "the desorption energy, in eV", "methods_and_checks": ["Plane-wave PAW DFT on slabs in the DFT code, with no zero-point terms. A learned potential proposed the structures, r²SCAN+rVV10 converged them, and any other method is a single point on those. Too few measurements were found to check this sort of step. Against the measured barrier to methyl's desorption from GaAs(001), whose face and coverage needn't be ours, r²SCAN+rVV10 was 0.37 eV too low (19% of its size). On the same structures the error was 0.26 eV (13%) in HSE06-D3(BJ), 0.36 eV (18%) in rev-vdW-DF2, 0.74 eV (38%) in RPBE. RPBE has no dispersion term, so can put a state that dispersion binds, as it does a large adsorbed molecule, far too high. The methods' agreement is therefore also counted without it."], "members": [{"member": "CH₃* → CH₃(g)", "r²SCAN+rVV10": 0.83, "HSE06-D3(BJ)": 0.9, "rev-vdW-DF2": 0.94, "RPBE": 0.66}, {"member": "Cl* → Cl(g)", "r²SCAN+rVV10": 1.55, "HSE06-D3(BJ)": 1.47, "rev-vdW-DF2": 1.64, "RPBE": 1.38}, {"member": "C₂H₅* → C₂H₅(g)", "r²SCAN+rVV10": 0.7, "HSE06-D3(BJ)": 0.79, "rev-vdW-DF2": 0.81, "RPBE": 0.44}, {"member": "H* → H(g)", "note": "Its own record lists a doubt.", "r²SCAN+rVV10": 1.29, "HSE06-D3(BJ)": 1.16, "rev-vdW-DF2": 1.34, "RPBE": 1.16}], "agreement": {"margin": 0.03, "all methods but RPBE": {"on_each_member's_sign": {"agree": 4, "disagree": 0}, "on_each_pair's_order": {"agree": 6, "disagree": 0}}, "all methods": {"on_each_member's_sign": {"agree": 4, "disagree": 0}, "on_each_pair's_order": {"agree": 6, "disagree": 0}}, "HSE06-D3(BJ) against r²SCAN+rVV10": {"on_each_member's_sign": {"agree": 4, "disagree": 0}, "on_each_pair's_order": {"agree": 6, "disagree": 0}, "mean_difference": -0.0125, "mean_absolute_difference_as_percent_of_the_mean_size": 8.5, "mean_absolute_difference_in_changes_between_members_as_percent_of_their_mean_size": 26.9}, "rev-vdW-DF2 against r²SCAN+rVV10": {"on_each_member's_sign": {"agree": 4, "disagree": 0}, "on_each_pair's_order": {"agree": 6, "disagree": 0}, "mean_difference": 0.09, "mean_absolute_difference_as_percent_of_the_mean_size": 8.2, "mean_absolute_difference_in_changes_between_members_as_percent_of_their_mean_size": 6.6}, "RPBE against r²SCAN+rVV10": {"on_each_member's_sign": {"agree": 4, "disagree": 0}, "on_each_pair's_order": {"agree": 6, "disagree": 0}, "mean_difference": -0.183, "mean_absolute_difference_as_percent_of_the_mean_size": 16.7, "mean_absolute_difference_in_changes_between_members_as_percent_of_their_mean_size": 13.0}}}]}